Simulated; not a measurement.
{"formula": "CoZn5", "space_group": "P-62m", "property": "altermagnetism and spin splitting", "method": {"name": "r²SCAN", "program": "dft", "known_error": "Its classing of a given order agreed with a second analysis for all 137 antiferromagnets in our tests, so it is as sure as the calculated order and structure."}, "notes": ["In the calculated order, spins are opposed in all of the Co–Co pairs at 4.19 Å and in none at 4.65 Å. The real crystal's pattern can be another.", "The remaining notes are on the crystal's structure and ground state.", "r²SCAN puts the magnetic metals Cr, Fe and Co too low in energy beside many of their compounds, so one that has been made can seem unstable, most of all where that element is among its competing phases.", "r²SCAN can give a metal moments that are too large, or that the real one lacks, and can choose the wrong order."], "caution": "The crystal's structure or ground state is in some doubt; see the notes after the results.", "values": {"is_altermagnet": false, "largest_spin_moment_within_a_sphere_μB": 1.3}, "structure": {"cell": {"a": 4.653, "c": 4.191}, "sites": [["Co", "1a", 0, 0, 0], ["Zn", "2c", "1/3", "2/3", 0], ["Zn", "3g", 0.3254, 0, 0.5]], "relaxed_in": "r²SCAN", "starting_structure": "a calculated one from the Alexandria database"}, "ground_state": {"method": "r²SCAN", "program": "dft", "energy_above_hull_meV_per_atom": 83, "magnetic_order": "antiferromagnetic"}, "notes_on_the_results": {"notes": ["It isn't an altermagnet, since a translation takes one spin's atoms to the other's, which makes the two spins' bands the same at every k-point. None of the orders that were searched is one.", "The remaining notes are on the crystal's structure and ground state.", "Another structure of this formula, one from Alexandria in space group Cmmm, lies 18 meV per atom below the crystal."]}}